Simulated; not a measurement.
{"formula": "Sr6YMn(BO3)6", "space_group": "P-1", "property": "vacancy", "of": {"defect": "Mn vacancy", "charge": 0}, "method": {"name": "r²SCAN+U (U = 1.7 eV on Mn) supercell, relaxed in a fixed cell", "program": "dft", "known_error": ""}, "notes": ["It is in a ferromagnetic supercell of 128 atoms that repeats every 12.1 Å.", "With a U, the energy of elemental Mn has a shift that is fitted to measured formation enthalpies.", "In the compound the chemical potential of Mn is at most its element's, and wherever it is lower, the vacancy costs less by as much.", "Only the neutral defect was calculated, though in a crystal with a gap a charged one may cost less.", "The remaining notes are on the crystal's structure and ground state.", "In our tests on oxides, the gap in r²SCAN with a U missed measured ones by 0.5 eV on average, and was about as often too wide as too narrow.", "r²SCAN+U can choose the wrong magnetic order, or give one to a crystal that really has none.", "With a U, an order of the d orbitals can distort a crystal far more than it really does."], "caution": "The crystal's structure or ground state is in some doubt; see the notes after the results.", "values": {"formation_energy_with_its_atom_put_in_its_element_eV": 5.7, "element_as": "Mn's fitted energy", "change_of_net_moment_muB": -7.0}, "structure": {"cell": {"a": 7.629, "b": 7.636, "c": 7.786, "alpha": 104.65, "beta": 105.67, "gamma": 105.36}, "sites": [["Sr", "2i", 0.1648, 0.2639, 0.6536], ["Sr", "2i", 0.2703, 0.6494, 0.1625], ["Sr", "2i", 0.3487, 0.8311, 0.7356], ["Y", "1a", 0, 0, 0], ["Mn", "1h", 0.5, 0.5, 0.5], ["B", "2i", 0.0518, 0.3743, 0.2978], ["B", "2i", 0.2968, 0.0498, 0.3782], ["B", "2i", 0.3793, 0.2985, 0.0398], ["O", "2i", 0.008, 0.819, 0.7219], ["O", "2i", 0.0679, 0.5523, 0.8009], ["O", "2i", 0.183, 0.2779, 0.985], ["O", "2i", 0.2015, 0.9302, 0.4528], ["O", "2i", 0.2345, 0.5003, 0.4315], ["O", "2i", 0.2786, 0.9899, 0.1892], ["O", "2i", 0.4284, 0.2346, 0.4993], ["O", "2i", 0.442, 0.1862, 0.9215], ["O", "2i", 0.4926, 0.5627, 0.7892]], "relaxed_in": "r²SCAN+U (U = 1.7 eV on Mn)", "starting_structure": "a calculated one from the Materials Cloud three-dimensional crystals database, as copied in the data set Massive Atomic Diversity"}, "ground_state": {"method": "r²SCAN+U", "program": "dft", "energy_above_hull_meV_per_atom": 0, "magnetic_order": "ferromagnetic", "kind_of_order_is_decided_in_this_method": false}, "notes_on_the_results": {"notes": ["Relaxing moves the nearest atoms: 6 O by 0.29 to 0.51 Å outwards. The distances that shorten by 0.4 Å or more, to under 3.6 Å, are 4 O–Sr from 3.94 to 3.38 Å, 4 B–O from 3.54 to 3.07 Å, 4 O–O from 3.91 to 3.39 Å and 4 O–O from 4.01 to 3.53 Å.", "The crystal's gap in r²SCAN+U is 1.48 eV, and the vacancy leaves 3.0 empty states in it, about 1.1 eV above the valence band. Further empty levels lie down to about 0.2 eV under the conduction band.", "If Mn's charge in the crystal is +3, as was assumed, its vacancy leaves three holes. A U can hold them on single atoms, so relaxations were started with them on chosen atoms, and with none chosen. In the lowest, they go mainly to 2 Mn at 7.6 Å and 1 Mn at 9.3 Å from the empty site. The moment within those atoms' spheres is 2.7 μB, against 3.4 in the crystal. Every start ended in that state. No start put a lone hole on a single anion. Other placements may be lower.", "A learned potential (PET-OMat) gave DFT its first guess, and found no other low minimum by pushing the atoms around this vacancy. Four further starting structures for DFT had a new bond between two of the vacancy's anions, or one anion moved into the empty site. Those gave no clearly lower form. Also relaxed: the same site from a starting structure with an anion in the empty site, 3.14 eV higher (its largest move is O's 2.05 Å and its shortest new contact is O–O at 1.38 Å); the same site from a starting structure with an anion in the empty site, 3.49 eV higher (its largest move is O's 1.53 Å and its shortest new contact is O–O at 1.47 Å).", "The remaining notes are on the crystal's structure and ground state.", "The crystal's relaxation began in space group R-3 with 32 atoms in the primitive cell, and didn't keep that symmetry.", "The magnetic order is undecided, since the lowest states are too close to rank with confidence. The spins lie 7.6 Å or more apart and hardly couple, so they would be paramagnetic at all but the lowest temperatures.", "The gap depends on the order: in r²SCAN+U and on the same k-points, another state, with opposed spins and no net moment, has a gap that is 0.07 eV wider."]}, "run_times": {"this_property": ["The learned potential PET-OMat, relaxations of a supercell with a vacancy (127 atoms, 1 defect position): 3.1 min on 16 vCPUs (Intel Xeon).", "r²SCAN+U relaxation in a fixed cell, 11 runs (4 k-points, spin-polarised): from 2.6 min (127 atoms, 7 steps) to 10 min (127 atoms, 22 steps) on 16 vCPUs (Intel Xeon), summing to 61 min.", "r²SCAN+U single point, 3 runs (spin-polarised): from 7 s (32 atoms, 16 k-points) to 2.3 min (127 atoms, 12 k-points) on 16 vCPUs (Intel Xeon), summing to 3.3 min.", "Together these used 18 vCPU-hours.", "Its runs, timed or not, include those on the perfect crystal, but not any shared ones behind its element's energy."]}}